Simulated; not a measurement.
{"formula": "NaHg5", "space_group": "Cmmm", "property": "relaxed structure and formation energy", "method": {"name": "r²SCAN", "program": "dft", "known_error": "On alloys and other crystals with few anions or none in our tests, it missed measured formation enthalpies by 0.05 eV per atom and volumes by 1.5% on average. Its competing phases and elements may have used any of our builds. Put on one zero, their energies agreed within 0.13 meV per atom in nine of ten, but about one magnetic run in fifty ended in another state."}, "notes": ["The values with spin–orbit coupling rest on a further run, with no atom moved. All the others leave it out.", "The hull is built from a list of measured and predicted phases of these elements, in the same method. Most of those were relaxed by a learned potential and then loosely by DFT, which in a few left the potential's cell as it was.", "The states at the Fermi level are averaged over about 0.1 eV.", "A label such as Hg1 counts that element's sites, in the structure's order.", "The formation energy is relative to bcc Na and solid Hg."], "values": {"formation_energy_eV_per_atom": -0.152, "energy_above_hull_meV_per_atom": 0, "cohesive_energy_eV_per_atom": 0.72, "band_gap_eV": 0.0, "states_at_fermi_level_per_eV_per_atom": 0.34, "unenhanced_sommerfeld_coefficient_mJ_per_K2_per_mol_of_atoms": 0.8, "density_g_per_cm3": 11.33, "volume_Å3_per_atom": 25.06, "magnetic_order": "none", "formation_energy_with_spin_orbit_eV_per_atom": -0.153, "band_gap_with_spin_orbit_eV": 0.0, "states_at_fermi_level_with_spin_orbit_per_eV_per_atom": 0.33, "dimensions_of_bonding": 3, "is_polar": false, "nearest_neighbours_Å": {"Hg–Hg": 3.01, "Na–Hg": 3.17}, "neighbours": {"Na": "14 Hg (2 at 3.17, 4 at 3.35 and 8 at 3.44 Å)", "Hg1": "2 Na at 3.17 Å and 12 Hg (4 at 3.36 and 8 at 3.45 Å)", "Hg2": "8 Hg at 3.01 to 3.45 Å and 3 Na (1 at 3.35 and 2 at 3.44 Å)"}, "lowest_mixture_of_other_formulas": [{"formula": "NaHg4", "space_group": "C2/m", "share_of_atoms": 0.625, "formation_energy_eV_per_atom": -0.179, "structure_is_from": "Alexandria"}, {"formula": "NaHg8", "space_group": "I4/mmm", "share_of_atoms": 0.375, "formation_energy_eV_per_atom": -0.106, "structure_is_from": "Alexandria"}], "energy_above_that_mixture_meV_per_atom": 0}, "structure": {"cell": {"a": 5.313, "b": 8.918, "c": 6.347}, "sites": [["Na", "2a", 0, 0, 0], ["Hg", "2d", 0, 0, 0.5], ["Hg", "8n", 0, 0.3314, 0.2483]], "relaxed_in": "r²SCAN", "before_relaxation": {"source": "a calculated one from the Alexandria database", "space_group": "C2/m", "cell": {"a": 9.305, "b": 5.338, "c": 6.296, "beta": 94.96}, "sites": [["Na", "2a", 0, 0, 0], ["Hg", "2c", 0, 0, 0.5], ["Hg", "4i", 0.3308, 0, 0.7512], ["Hg", "4i", 0.3374, 0, 0.2506]]}}, "notes_on_the_results": {"notes": ["DFT reaches this structure both by itself and after a learned potential has taken the relaxation's first steps. No distortion of lower symmetry was looked for, except any that an order of spins or orbitals brings, so the crystal may be unstable against one.", "The crystal's relaxation began in space group C2/m with 6 atoms in the primitive cell, and ended within 0.03 Å of the higher symmetry of space group Cmmm.", "Another structure of this formula, one from Alexandria in space group C2/m, lies 2 meV per atom above the crystal, which counts as a tie, and has nearly the same volume.", "No lower state came from starting with parallel spins."]}, "run_times": {"relaxation_and_ground_state": ["The learned potential PET-MAD, first guess at the structure, which DFT may not use (6 atoms): 9 s on 4 vCPUs (AMD EPYC).", "r²SCAN single point, 5 runs (6 atoms): from 12 s (60 k-points, spin-polarised) to 31 s (240 k-points, spin-polarised, light settings) on 4 vCPUs (Intel Xeon), summing to 90 s.", "r²SCAN relaxation, 5 runs (6 atoms): from 8 s (240 k-points, 10 steps) to 24 s (600 k-points, 9 steps) on 16 vCPUs, summing to 79 s.", "r²SCAN relaxation (6 atoms, 90 k-points, 4 steps): 10 s on 4 vCPUs (Intel Xeon).", "r²SCAN single point with band energies (6 atoms, 288 k-points, bands at 390 k-points): 8 s on 16 vCPUs (AMD EPYC).", "r²SCAN single point with density of states (6 atoms, 144 k-points, 1,152-point k-mesh for the density of states): 10 s on 16 vCPUs (Intel Xeon).", "r²SCAN+SOC single point with density of states (6 atoms, 144 k-points, 1,152-point k-mesh for the density of states): 36 s on 16 vCPUs (Intel Xeon).", "Together these used 43 vCPU-minutes."]}}